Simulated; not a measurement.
{"formula": "ScNi2Si3", "space_group": "I4/mmm", "property": "phonon-limited electrical resistivity", "method": {"name": "An attempt at harmonic phonons and their coupling to the electrons by linear response in r²SCAN, without spin–orbit coupling, and then at the Boltzmann equation, whose result our own script scales to the converged plasma energy", "program": "dft", "known_error": "In our tests it gave 0.35 to 1.6 times the measured resistivities of 37 compounds, and typically 0.85 times."}, "notes": ["The DFT code relaxed the crystal again in r²SCAN, where its volume is the same. Linear response gave its harmonic phonons and their coupling to the electrons, on a mesh that stands for a supercell 11 Å wide. The electrons' smearing of 0.4 eV, with which the phonons were calculated, can hide a weak charge-density wave. For the sums over the Fermi surface, the phonons and their coupling were interpolated onto a much denser mesh."], "caution": "Some of these results are doubtful; see the notes after them.", "values": {"resistivity_300K_microohm_cm": null}, "structure": {"cell": {"a": 3.773, "c": 23.647}, "sites": [["Sc", "4e", 0, 0, 0.1499], ["Ni", "4d", 0, 0.5, 0.25], ["Ni", "4e", 0, 0, 0.4005], ["Si", "4e", 0, 0, 0.3061], ["Si", "8g", 0, 0.5, 0.05]], "relaxed_in": "r²SCAN", "starting_structure": "a calculated one from the Materials Project"}, "ground_state": {"method": "r²SCAN", "program": "dft", "energy_above_hull_meV_per_atom": 12, "magnetic_order": "ferromagnetic", "kind_of_order_is_decided_in_this_method": false}, "notes_on_the_results": {"notes": ["No value is given. The ground state has moments, which a run in PBEsol didn't keep, and this calculation is of the crystal without them.", "The run's numbers follow all the same. They may be far off.", "By the Boltzmann equation, phonons give a perfect crystal 26.7 μΩ cm at 300 K, as the inverse of its mean conductivity. It is 20.7 in the plane of a and b, and 63.5 along c.", "Carriers, in r²SCAN: a plasma energy of 4.14 eV, 0.47 states per eV per atom at the Fermi level, and a root mean square speed of 0.44 × 10⁶ m/s. The plasma energy is a root mean square over directions. It is 4.68 in the plane of a and b, and 2.78 along c.", "Scattering: λ = 0.39, and λ_tr = 0.43 with each collision counted by how much it turns the current. Half of λ_tr comes from phonons under 22.4 meV. The lifetime, by Drude's formula, is 10.7 fs.", "In μΩ cm, the resistivity is 1207 λ_tr over the square of the plasma energy in eV, times 0.92 for how fully 300 K excites the phonons, and times 0.97 for the rest: the current favours the states that scatter least, and the bands change within kT of the Fermi level. With only the temperature and the phonons' excitation changed, as in Ziman's formula, it rises by 0.389% per K at 300 K, and falls to 3.05 μΩ cm at 77 K, where that formula errs high. Half of the resistivity at 77 K comes from phonons under 19.4 meV.", "The mean free path, weighted by the current, is 5.30 nm. A square wire 8 nm wide along a, the best of three directions at right angles, would have 31.6 μΩ cm, if its walls scatter every electron diffusely. Wires in other directions may differ: in our two tests on cubic metals, they gave up to 7% more in NiAl, and about twice as much in ReO₃.", "By Drude's formula, the resistivity is scaled from the plasma energy on the Fermi surface's mesh to the converged one. The mean free path isn't scaled, and its change with the mesh isn't given. With an eighth of the points on the mesh for the Fermi surface, the resistivity comes out within 1%, and the wire's differs by 1%. The full mesh's density of states is within 3% of the converged one. The phonons' own mesh wasn't refined. The phonons were calculated directly at none of the wavevectors that would double the primitive cell, so an instability there could be missed.", "The remaining notes are on the crystal's structure and ground state.", "The magnetic order is undecided, since the lowest states are too close to rank with confidence. DFT often gives a metal weak moments that the real one lacks, so this one's may not be real."]}, "run_times": {"this_property": ["r²SCAN single point, 2 runs (12 atoms): 6 s (49 k-points) and 19 s (675 k-points) on 4 vCPUs (AMD EPYC).", "r²SCAN relaxation (12 atoms, 256 k-points, 5 steps): 8 s on 16 vCPUs (AMD EPYC).", "r²SCAN DFPT electron–phonon coupling with its ground state, Boltzmann resistivity and Eliashberg equations (12 atoms, 243 k-points, 9-point q-mesh, 4,608-point fine k- and q-mesh): 29 min on 60 vCPUs (AMD EPYC).", "Together these used 29 vCPU-hours."]}}